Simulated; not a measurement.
{"formula": "PaC", "space_group": "Fm-3m", "property": "Bader charges", "method": {"name": "r²SCAN, with Bader's analysis of the density", "program": "our DFT code", "known_error": "In our tests on over 100 crystals, our DFT code's and VASP's mean charges of an element differed by 0.01 e in the median, and by about 0.3 e at most, in perchlorates, where our DFT code's match a calculation with all the electrons."}, "notes": ["A Bader charge is not an oxidation state: in a salt it's usually smaller, and in an alloy it also counts how the atoms share the space.", "Our own script averages the atoms' charges, and gives any maximum of the density on a bond between two like atoms of a non-metal or metalloid to those atoms.", "Electrons between the atoms, as in an electride, count as an atom's unless the density has a maximum there.", "The values leave out spin–orbit coupling.", "The remaining notes are on the crystal's structure and ground state.", "Few compounds of Pa have been made, so a missing competing phase is likelier than usual.", "DFT can miss strong correlation in the 5f bands of protactinium, so the real states at the Fermi level may be quite different."], "structure": {"cell": {"a": 5.086}, "sites": [["Pa", "4a", 0, 0, 0], ["C", "4b", 0.5, 0.5, 0.5]], "relaxed_in": "r²SCAN", "starting_structure": "a calculated one from the Materials Project"}, "values": {"mean_charges_e": {"Pa": 1.93, "C": -1.93}, "mean_basin_volumes_Å3": {"Pa": 18.7, "C": 14.2}}, "ground_state": {"method": "r²SCAN", "program": "our DFT code", "energy_above_hull_meV_per_atom": 0, "magnetic_order": "none"}, "run_times": {"this_property": ["Our DFT code, r²SCAN single point with Bader charges (2 atoms, 19×19×19 k-mesh): 7 s on 4 vCPUs (AMD EPYC)."]}}